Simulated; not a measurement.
{"formula": "C15H15Cl5Cu5N3S3", "space_group": "Cm", "property": "effective masses", "method": {"name": "r²SCAN+rVV10 without spin–orbit coupling or phonons, as the bare bands' conductivity masses, averaged over each edge's carriers at 300 K", "program": "The DFT code and BoltzTraP2 26.3.1"}, "notes": ["A carrier's mass is the harmonic mean over directions.", "The distance to the next band is the least at one k-point, among the states within 0.1 eV of the edge.", "Values are capped at 50 mₑ. A heavier mass is only rough, and the interpolation's noise can make it far too light.", "Coordinates of k are in the reciprocal axes of the conventional cell.", "The remaining notes are on the crystal's structure and ground state.", "r²SCAN binds monovalent Cu in halides too weakly against divalent Cu and the metal, by 0.3 to 0.5 eV for each Cu atom in our tests against measurement. So it makes the real CuCl, CuBr and CuI unstable, and halides with less Cu too stable.", "r²SCAN+rVV10 puts Cu's and Ag's filled d levels too high, so such a compound's gap is typically 0.6 to 1.1 eV too narrow, and can close."], "caution": "Some of these results are doubtful; see the notes after them.", "values": {"electron_mass_mₑ": 3.4, "electron_masses_by_direction_mₑ": {"along b": 1.9, "at 7° from a": 3.4, "at 7° from the normal to the ab plane": 18}, "electron_density_of_states_mass_mₑ": 4.1, "effective_density_of_conduction_states_at_300_K_per_cm3": 2.1e+20, "conduction_bottom_at": "zone-boundary point k = (0, 1, 0)", "distance_to_the_next_conduction_band_eV": 0.14, "hole_mass_mₑ": 4.2, "hole_masses_by_direction_mₑ": {"along c": 1.5, "normal to the bc plane": 27, "along b": "over 50"}, "hole_density_of_states_mass_mₑ": 5.7, "effective_density_of_valence_states_at_300_K_per_cm3": 3.5e+20, "valence_top_at": "zone-boundary point k = (0.5, 0.5, −0.5)", "distance_to_the_next_valence_band_eV": 0.07}, "structure": {"cell": {"a": 10.654, "b": 20.522, "c": 5.275, "beta": 107}, "sites": [["N", "2a", 0, 0, 0], ["N", "4b", 0.0169, 0.2301, 0.3301], ["H", "2a", 0.0693, 0, 0.9009], ["H", "4b", 0.0181, 0.1909, 0.4514], ["H", "4b", 0.1515, 0.1851, 0.1748], ["H", "4b", 0.1674, 0.281, 0.8933], ["H", "4b", 0.3294, 0.3949, 0.2508], ["H", "4b", 0.3806, 0.123, 0.1966], ["H", "4b", 0.3814, 0.2226, 0.4742], ["H", "4b", 0.4954, 0.3997, -0.0033], ["Cu", "2a", 0.5032, 0, 0.061], ["Cu", "4b", 0.1904, 0.4086, 0.6488], ["Cu", "4b", 0.3326, 0.0626, 0.6409], ["C", "2a", 0.8156, 0, 0.2699], ["C", "4b", 0.0257, 0.3373, 0.0257], ["C", "4b", 0.0952, 0.2291, 0.1712], ["C", "4b", 0.1017, 0.282, 0.0162], ["C", "4b", 0.3625, 0.4413, 0.1962], ["C", "4b", 0.4409, 0.2182, 0.3404], ["C", "4b", 0.4424, 0.1643, 0.1883], ["C", "4b", 0.4554, 0.4427, 0.0619], ["S", "2a", 0.694, 0, 0.4351], ["S", "4b", 0.0338, 0.4074, 0.8429], ["Cl", "2a", 0.33, 0, 0.2697], ["Cl", "4b", 0.1519, 0.1054, 0.6812], ["Cl", "4b", 0.3167, 0.3226, 0.6618]], "relaxed_in": "r²SCAN+rVV10", "starting_structure": "a measured one from the Crystallography Open Database"}, "ground_state": {"method": "r²SCAN+rVV10", "program": "dft", "energy_above_hull_meV_per_atom": 190, "magnetic_order": "none"}, "notes_on_the_results": {"notes": ["Holes, whose edge lies at the zone-boundary point k = (0.5, 0.5, −0.5): 1.54 mₑ along c, 26.9 normal to the bc plane and 55 along b, with a harmonic mean of 4.25. Their density-of-states mass, with all bands and valleys, is 5.75 mₑ. At the edge's own wavevector, the next band lies 0.17 eV lower. Among the states within 0.1 eV of the edge, that vertical distance falls to about 0.07 eV.", "HSE06 puts the valence top at zone-boundary point k = (0, 0, 0.5), so the holes' masses may differ from these.", "The remaining notes are on the crystal's structure and ground state.", "Its volume ends 6% smaller than in the measured structure from which it began. The calculation leaves out thermal and zero-point expansion."], "on_the_method": {"known_error": "We have no test on bands as narrow as its electrons' and holes', whose masses depend strongly on the functional, and whose real carriers often hop as small polarons."}}, "run_times": {"this_property": ["r²SCAN+rVV10 single point with band energies, 6 runs (46 atoms, 20 k-points): from 11 s (bands at 1 k-point) to 1.9 min (bands at 320 k-points) on 16 vCPUs (AMD EPYC), summing to 6.0 min.", "BoltzTraP2, band interpolation and Boltzmann transport (46 atoms, 9 bands, 348 irreducible k-points): 6 s on 4 vCPUs (AMD EPYC).", "Together these used 97 vCPU-minutes."]}}